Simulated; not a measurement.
{"formula": "TlBiPo2", "space_group": "R-3m", "property": "electric field gradients and quadrupole couplings", "method": {"name": "r²SCAN+rVV10", "program": "dft", "known_error": "In our tests on 74 crystals, 83 quadrupole couplings of various elements lay typically 10% from the measured ones, and within 25% four times in five, though small ones can be far off."}, "notes": ["The gradients are for atoms at rest. Vzz is the tensor's principal value of largest size. A coupling is the size of eQVzz/h, for the isotope's tabulated quadrupole moment Q (Stone, IAEA, INDC(NDS)-0833, 2021, and for Bi arXiv:2503.19488). The gradients are calculated with harder PAW data than usual, which can change the gradients at elements other than Bi by about a tenth.", "Spin–orbit coupling is left out, which can move the gradients at and beside Tl, Bi and Po. In our tests it moved some heavy elements' by next to nothing, and Bi's in Bi₂Se₃ by over half.", "The remaining notes are on the crystal's structure and ground state.", "Nearly all the compounds of Po from which the hull is built are copies of like elements' compounds, so a missing competing phase is likelier than usual.", "Without spin–orbit coupling, the gap in r²SCAN+rVV10 of a compound of Pb, Bi or Po can be far wider than the real one, as it is in PbTe and Bi₂Te₃."], "values": {"sites": {"Tl": {"Vzz_1e21_V_per_m2": -3.22, "asymmetry": 0.0}, "Bi": {"Vzz_1e21_V_per_m2": -2.83, "asymmetry": 0.0, "Vzz_axis": "along c", "isotope": "209Bi", "quadrupole_coupling_size_MHz": 28.9, "highest_NQR_line_MHz": 4.82}, "Po": {"Vzz_1e21_V_per_m2": -1.46, "asymmetry": 0.0}}}, "structure": {"cell": {"a": 4.625, "c": 23.704}, "sites": [["Tl", "3a", 0, 0, 0], ["Bi", "3b", 0, 0, 0.5], ["Po", "6c", 0, 0, 0.2435]], "relaxed_in": "r²SCAN+rVV10", "starting_structure": "a guess, made by putting other elements into another crystal's structure, with its cell estimated from like compounds, by learned potentials and a fit to DFT's volumes"}, "ground_state": {"method": "r²SCAN+rVV10", "program": "dft", "energy_above_hull_meV_per_atom": 0, "magnetic_order": "none"}, "notes_on_the_results": {"notes": ["By Löwdin's projections, Bi's p orbital along the axis of Vzz holds 0.90 electrons, and the two across it 0.89 each on average. These counts move charge from anions to cations, so they compare only between sites with like neighbours, and to about 0.03 electron. In our tests an imbalance of under 0.2 electron followed the gradient poorly.", "The remaining notes are on the crystal's structure and ground state.", "Spin–orbit coupling takes the ground state's density of states at the Fermi level from 0.00 to 0.04 per eV per atom."]}, "run_times": {"this_property": ["r²SCAN+rVV10 single point with electric field gradients (4 atoms, 256 k-points, 800 eV cutoff): 31 s on 4 vCPUs (Intel Xeon).", "r²SCAN+rVV10 single point (4 atoms, 256 k-points): 22 s on 4 vCPUs (Intel Xeon).", "Together these used 3.5 vCPU-minutes."]}}